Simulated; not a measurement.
{"material": "P4₂/n Hf₃Ge(100) on Fd-3m HfMo₂(100)", "family": "joints between two conductors", "design": {"substrate": "HfMo2", "film": "Hf3Ge", "fit": 1}, "method": "One abrupt interface between two stoichiometric slabs in vacuum, at 0 K, with the film strained to the substrate. Indices are on the axes of each space group's standard setting. Each crystal was relaxed beforehand in r²SCAN+rVV10 in VASP. The learned potential PET-MAD ranked its faces and endings, and with D3 chose the arrangement, and but for magnetic metals and some other magnets set the film's thinning and inner displacements and each slab's far face, which DFT holds as they are. r²SCAN+rVV10 in our DFT code (PAW, 480 eV, dipole correction) relaxed up to 6 Å on each side of the interface, and the same atoms of each slab alone, for up to three pairs of endings. The values are those of the pair with the highest work of separation less the cost of its two cuts, which is the potential's less what the bare slabs gain in DFT.", "check_against_measurements": {"summary": "The works were compared with published values for 30 pairs. The 6 pairs of solid elements, whose values rest on estimated surface energies, were 0.27 J/m² off (root mean square), but the 24 of a metal on a carbide, nitride or boride, mostly measured as liquid drops and then raised by 28% (the median by which the solid metals' calculated surface energies exceed their liquids' measured surface tensions), were 1.3 J/m² too high on average, and their differences hardly beat predicting none (1.15 against 1.26 J/m²). The work functions of 41 faces, nearly all of elements, were 0.31 eV off, and 0.11 eV too low on average. Works between other compounds, and the distance, are unchecked. About a fifth of the library was added after this comparison: most of its magnets, ordered alloys and semimetals, every crystal of over 24 atoms, and those with Pr, Nd or a noble gas.", "properties": {"work of separation": {"bar": "missed, with an error in a change of 1.18 J/m², against a bar of 0.45 and 1.44 for predicting no change", "least_change_taken_as_resolved": "1.45 J/m²"}, "contact potential": {"bar": "missed, with an error in a change of 0.41 eV, against a bar of 0.30 and 0.82 for predicting no change", "least_change_taken_as_resolved": "0.45 eV"}}}, "warnings": ["Only those faces of Hf₃Ge that have small cells were tried, so it may have one of lower energy.", "Nothing tests how far the two crystals would react in time, or whether this interface could be grown. Other faces, endings or oxygen contents can give very different values."], "caution": "Some of these results are doubtful; see the notes after them.", "substrate": {"formula": "HfMo2", "space_group": "Fd-3m", "lattice_lengths_A": [7.535, 7.535, 7.535], "face": "(100)", "cells_in_the_ending": 1, "outer_planes_before_relaxing": "Mo₂, Hf at 0.9 Å, Mo₂ at 1.9 Å, Hf at 2.8 Å", "on_the_relaxed_bare_face": "each element's outermost atom lies at a depth of 0.0 Å for Mo and 0.9 Å for Hf", "bare_work_function_eV": 3.74}, "film": {"formula": "Hf3Ge", "space_group": "P4_2/n", "lattice_lengths_A": [10.888, 10.888, 5.394], "face": "(100)", "cells_in_the_ending": 1, "outer_planes_before_relaxing": "HfGe, HfGe at 0.8 Å, Hf₂ at 1.5 Å, Hf at 2.0 Å", "on_the_relaxed_bare_face": "each element's outermost atom lies at a depth of 0.0 Å for Ge and 0.3 Å for Hf", "note": "The lattice lengths are the unstrained crystal's, and the bare levels the strained film's.", "bare_work_function_eV": 4.07}, "fit": "1 cell of Hf₃Ge(100) on 2 of HfMo₂(100), with [001] along [011], in 56.8 Å² and 90 atoms; the film is strained by −1.2% and −2.1% in the plane and +1.4% along its normal", "values": {"work_of_separation_J_per_m2": 4.63, "shortest_distance_across_A": 2.56, "contact_potential_eV": 0.33}, "standard_errors": {"work_of_separation_J_per_m2": 0.05, "contact_potential_eV": 0.22, "shortest_distance_across_A": 0.02}, "definitions": {"work_of_separation_J_per_m2": "The energy to part the interface into two relaxed slabs, with the film still strained.", "shortest_distance_across_A": "The shortest distance between an atom of the substrate and one of the film.", "contact_potential_eV": "The film's work function less the substrate's, on the bare faces that join.", "standard_errors": "Rough allowances for tied endings, a field in a slab, charge in r²SCAN's bands or a semimetal's gap on the k-mesh. They aren't statistical, and leave out the method's own error."}, "search": ["the learned potential PET-MAD, with D3's dispersion, relaxed 96 placings of 9 pairs of endings, and has a work of separation of 4.80 J/m² for this one", "HfMo₂ ends, before relaxing and in one cell of its face, in Mo₂, Hf at 0.9 Å, Mo₂ at 1.9 Å, Hf at 2.8 Å", "Hf₃Ge ends, before relaxing and in one cell of its face, in HfGe, HfGe at 0.8 Å, Hf₂ at 1.5 Å, Hf at 2.0 Å"], "other_endings": ["in the same DFT with Hf₃Ge ending in Hf₂, Hf at 0.6 Å, HfGe at 1.2 Å, Hf at 1.5 Å, which ranks 0.07 J/m² behind: contact potential −0.12 eV and work of separation 4.56 J/m², with a bare work function of 3.62 eV for Hf₃Ge and Hf–Mo nearest across (its joined cell's furthest atom, of Hf, moved 0.59 Å)", "in the same DFT with HfMo₂ ending in Hf, Mo₂ at 0.9 Å, Hf at 1.9 Å, Mo₂ at 2.8 Å and Hf₃Ge ending in HfGe, Hf₂ at 0.7 Å, Hf at 1.2 Å, HfGe at 1.8 Å, which ranks 0.08 J/m² behind: contact potential +0.03 eV and work of separation 4.52 J/m², with a bare work function of 3.69 eV for HfMo₂, a bare work function of 3.72 eV for Hf₃Ge and Ge–Mo nearest across (its joined cell's furthest atom, of Hf, moved 0.39 Å)", "another pair of endings ties with the first, in this ranking or in the potential's alone, so its values could have come first"], "bonding": "shortest distance across 2.56 Å (Ge–Mo, the film's atom first); contacts within 1.17 times their covalent radii and 0.7 Å of both atoms' shortest: Ge–Mo 7.0 per nm² at 2.56–2.69 Å, Hf–Mo 35.2 per nm² at 2.79–3.26 Å, Hf–Hf 8.8 per nm² at 3.02–3.30 Å, Ge–Hf 3.5 per nm² at 3.08–3.25 Å", "structure": {"cell_A": [[5.328, 0.0, 0.0], [0.0, 10.656, 0.0], [0.0, 0.0, 43.2]], "symbols": "Hf Mo Mo Hf Mo Mo Hf Mo Mo Hf Mo Mo Hf Mo Mo Hf Mo Mo Hf Mo Mo Hf Mo Mo Hf Mo Mo Hf Mo Mo Hf Mo Mo Hf Mo Mo Hf Mo Mo Hf Mo Mo Hf Hf Hf Hf Ge Hf Hf Ge Hf Hf Hf Hf Ge Hf Hf Ge Hf Hf Hf Hf Ge Hf Hf Ge Hf Hf Hf Hf Ge Hf Hf Ge Hf Hf Hf Hf Ge Hf Hf Ge Hf Hf Hf Hf Ge Hf Hf Ge", "substrate_atoms": 42, "positions_from_the_learned_potential_A": [[0.02, 2.67, 7.28], [2.66, 1.26, 8.02], [2.67, 4.07, 8.02], [0.01, 0.0, 8.95], [1.34, 2.66, 9.87], [4.01, 2.66, 9.86], [2.67, 0.0, 10.78], [0.0, 4.0, 11.72], [0.0, 1.33, 11.72], [2.66, 2.66, 12.66], [4.0, -0.0, 13.6], [1.33, -0.0, 13.6], [0.0, 2.65, 14.53], [2.67, 1.33, 15.5], [2.68, 3.98, 15.46], [5.31, 0.01, 16.42], [1.39, 2.63, 17.35], [4.03, 2.64, 17.37], [2.63, 0.03, 18.32], [0.11, 3.99, 19.1], [0.01, 1.26, 19.35], [0.02, 8.0, 7.28], [2.66, 6.59, 8.02], [2.67, 9.4, 8.02], [0.01, 5.33, 8.95], [1.34, 7.99, 9.87], [4.01, 7.99, 9.86], [2.67, 5.33, 10.78], [0.0, 9.32, 11.72], [0.0, 6.66, 11.72], [2.66, 7.99, 12.66], [4.0, 5.33, 13.6], [1.33, 5.33, 13.6], [5.32, 8.01, 14.52], [2.66, 6.66, 15.43], [2.65, 9.35, 15.47], [0.01, 5.32, 16.37], [1.3, 8.02, 17.26], [3.96, 8.02, 17.3], [2.69, 5.34, 18.18], [5.2, 9.35, 19.28], [5.22, 6.71, 19.12], [0.18, 8.16, 35.92], [3.06, 6.49, 35.73], [4.65, 1.87, 35.39], [3.07, 9.64, 35.08], [2.0, 1.59, 35.04], [0.37, 5.27, 34.7], [3.09, 3.92, 33.96], [1.6, 7.7, 33.74], [0.43, 10.32, 33.67], [4.29, 7.59, 33.11], [0.56, 2.79, 32.72], [3.28, 0.86, 32.57], [4.62, 5.1, 31.99], [1.92, 5.79, 31.83], [1.91, 8.82, 31.26], [4.62, 9.49, 31.12], [3.24, 3.1, 30.63], [0.6, 1.11, 30.37], [4.29, 7.0, 30.01], [0.47, 4.26, 29.57], [1.58, 6.88, 29.31], [3.14, 0.01, 29.15], [0.43, 9.26, 28.43], [1.98, 2.4, 28.28], [3.09, 5.01, 28.02], [4.6, 2.28, 27.57], [2.97, 8.16, 27.21], [0.32, 6.17, 26.96], [4.27, 10.45, 26.49], [1.64, 0.47, 26.31], [1.64, 3.47, 25.75], [4.26, 4.16, 25.63], [0.43, 8.48, 25.06], [2.98, 6.49, 24.89], [4.61, 1.68, 24.49], [3.19, 9.63, 23.99], [1.95, 1.5, 23.74], [0.34, 5.49, 23.75], [2.99, 4.0, 23.09], [1.8, 7.76, 22.69], [1.1, 10.49, 21.7], [4.57, 7.8, 21.89], [0.28, 2.86, 21.86], [2.76, 2.67, 20.12], [4.15, 5.15, 20.97], [1.49, 5.54, 21.06], [2.4, 8.13, 19.9], [3.76, 10.63, 21.11]], "relaxed_positions_A": [[0.02, 2.67, 7.28], [2.66, 1.26, 8.02], [2.67, 4.07, 8.02], [0.01, 0.0, 8.95], [1.34, 2.66, 9.87], [4.01, 2.66, 9.86], [2.67, 0.0, 10.78], [0.0, 4.0, 11.72], [0.0, 1.33, 11.72], [2.66, 2.66, 12.66], [4.0, 0.0, 13.6], [1.33, 0.0, 13.6], [0.01, 2.65, 14.54], [2.67, 1.33, 15.49], [2.68, 3.99, 15.45], [5.31, 0.01, 16.47], [1.38, 2.64, 17.34], [4.04, 2.65, 17.38], [2.62, 0.05, 18.34], [0.1, 3.99, 19.13], [0.01, 1.28, 19.36], [0.02, 8.0, 7.28], [2.66, 6.59, 8.02], [2.67, 9.4, 8.02], [0.01, 5.33, 8.95], [1.34, 7.99, 9.87], [4.01, 7.99, 9.86], [2.67, 5.33, 10.78], [0.0, 9.32, 11.72], [0.0, 6.66, 11.72], [2.66, 7.99, 12.66], [4.0, 5.33, 13.6], [1.33, 5.33, 13.6], [5.32, 8.01, 14.53], [2.66, 6.67, 15.45], [2.65, 9.35, 15.47], [0.0, 5.33, 16.38], [1.28, 8.03, 17.3], [3.96, 8.03, 17.33], [2.66, 5.35, 18.19], [5.18, 9.39, 19.32], [5.2, 6.69, 19.17], [0.17, 8.13, 35.98], [3.05, 6.46, 35.79], [4.65, 1.84, 35.44], [3.06, 9.61, 35.14], [1.99, 1.55, 35.09], [0.37, 5.23, 34.75], [3.08, 3.89, 34.02], [1.6, 7.67, 33.8], [0.43, 10.28, 33.72], [4.28, 7.56, 33.17], [0.55, 2.76, 32.78], [3.27, 0.83, 32.63], [4.62, 5.07, 32.05], [1.92, 5.75, 31.89], [1.91, 8.79, 31.31], [4.61, 9.46, 31.17], [3.24, 3.07, 30.69], [0.59, 1.08, 30.43], [4.28, 6.97, 30.06], [0.47, 4.23, 29.62], [1.58, 6.84, 29.36], [3.14, -0.02, 29.2], [0.42, 9.23, 28.49], [1.97, 2.36, 28.33], [3.08, 4.98, 28.07], [4.6, 2.24, 27.63], [2.96, 8.13, 27.27], [0.32, 6.14, 27.01], [4.26, 10.42, 26.54], [1.64, 0.44, 26.37], [1.64, 3.44, 25.8], [4.26, 4.12, 25.67], [0.47, 8.47, 25.13], [2.94, 6.44, 24.91], [4.65, 1.64, 24.51], [3.23, 9.58, 24.05], [2.01, 1.47, 23.78], [0.31, 5.51, 23.79], [2.98, 3.95, 23.14], [1.78, 7.76, 22.72], [1.13, 10.45, 21.78], [4.56, 7.82, 21.87], [0.25, 2.78, 21.86], [2.73, 2.72, 20.11], [4.18, 5.12, 21.06], [1.53, 5.53, 21.09], [2.39, 8.14, 19.93], [3.79, 10.7, 21.19]], "largest_force_eV_per_A": 0.045}, "notes_on_the_results": {"warnings": ["The joined cell has rearranged, moving an atom of Hf in Hf₃Ge by 2.4 Å, and another search could end elsewhere."]}, "run_times": ["structure search with the learned potential PET-MAD and D3 (90 atoms): 309 s on 16 vCPUs (AMD EPYC).", "r²SCAN+rVV10 relaxation of a slab in our DFT code, 9 runs (42 to 90 atoms): 106 to 493 s each on 16 vCPUs (AMD EPYC, Intel Xeon).", "r²SCAN+rVV10 single point of a slab in our DFT code, 8 runs (42 to 90 atoms): 97 to 524 s each on 16 vCPUs (AMD EPYC, Intel Xeon)."]}